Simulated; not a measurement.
{"formula": "In5Se", "space_group": "C2/m", "property": "orbital make-up of the electronic states", "method": {"name": "r²SCAN, with Löwdin's projections of the states", "program": "our DFT code", "known_error": "In our tests on 61 crystals, our DFT code and VASP agreed within 0.05 eV on a centre and 1 point on a share nine times in ten, but another choice of orbitals often changes a share by 10 to 60% of itself, and typically moves a centre by 0.1 eV, or by 0.3 for an early metal's d and 0.7 for a metal's p."}, "notes": ["Our DFT code projects the states on free atoms' orbitals, made orthogonal by Löwdin's method, and our own script averages over energy, so counts and shares are approximate.", "A shell's centre is the mean energy of the middle 80% of its filled states, over all its element's atoms, and its marks are the means around their 10% and 90% points. Its count includes its share of the bonds, so a formally empty shell has one too.", "Energies are from the Fermi level, and states are counted down to −17 eV. A shell may have gaps between its marks, so its centre is a mean and needn't be a level. Weight in a distant band can pull a mark far out, and the centre too.", "Densities of states are of both spins, and are converged to about 5%, except beside narrow peaks and in dips. Those at the Fermi level are averaged over about 0.1 eV, so beside a steep edge they take in its tail.", "The rest of the states lies in shells that aren't named, such as most elements' outer s, or in no orbital, as between the atoms.", "These states are calculated without spin–orbit coupling, which would split In 5p and Se 4p."], "values": {"filled_shells": {"In 5s": {"electrons_per_atom": 1.3, "centre_eV": -4.93, "lower_mark_eV": -8.0, "upper_mark_eV": -1.3}, "In 5p": {"electrons_per_atom": 1.7, "centre_eV": -3.45, "lower_mark_eV": null, "upper_mark_eV": -0.6}, "Se 4p": {"electrons_per_atom": 4.4, "centre_eV": -3.68, "lower_mark_eV": -6.4, "upper_mark_eV": -1.6}}, "states_at_the_fermi_level_per_eV_per_atom": 0.35, "mean_states_per_eV_per_atom_in_ranges_from_the_fermi_level": {"−1.5 to 0 eV": 0.38, "−0.3 to 0 eV": 0.33, "0 to 0.3 eV": 0.37, "0 to 1.5 eV": 0.43}, "shares_at_the_fermi_level_percent": {"In 5p": 68, "In 5s": 20, "Se 4p": 8, "the rest": 4}, "states_at_the_fermi_level_per_eV_per_atom_of_its_element": {"In 5s": 0.085, "In 5p": 0.28, "Se 4p": 0.16}}, "structure": {"cell": {"a": 12.492, "b": 3.883, "c": 7.999, "beta": 121.28}, "sites": [["In", "2a", 0, 0, 0], ["In", "4i", 0.1531, 0, 0.8052], ["In", "4i", 0.342, 0, 0.6672], ["Se", "2d", 0, 0.5, 0.5]], "relaxed_in": "r²SCAN", "starting_structure": "a calculated one from the Alexandria database"}, "ground_state": {"method": "r²SCAN", "program": "our DFT code", "energy_above_hull_meV_per_atom": 74, "magnetic_order": "none"}, "notes_on_the_results": {"notes": ["Part of In 5p lies far down, among the s bands, which pull its lower mark down to −8.8 eV, so that isn't given as a value.", "Within 1.5 eV of the Fermi level the density of states, per eV and atom and averaged over about 0.1 eV, is highest (0.49) at +0.50 eV. Within 1.5 eV of the Fermi level it is lowest (0.33) at −0.20 eV.", "The remaining notes are on the crystal's structure and ground state.", "The crystal's relaxation began in space group Cm with 6 atoms in the primitive cell, and ended within 0.03 Å of the higher symmetry of space group C2/m."]}, "run_times": {"this_property": ["Our DFT code, r²SCAN single point with density of states (6 atoms, 10×10×10 k-mesh, 19×19×19 k-mesh for the density of states): 2.4 min on 16 vCPUs (AMD EPYC)."]}}